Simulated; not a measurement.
{"formula": "Mg3Bi2", "space_group": "P-3m1", "property": "relaxed structure and ground state", "method": {"name": "r²SCAN+D4", "program": "dft", "in_general": "The crystal is relaxed with density functional theory in a plane-wave PAW code, using r²SCAN+D4, with spin. That is r²SCAN, a meta-GGA functional, with the D4 correction for dispersion forces. DFT starts from a learned potential's guess (PET-MAD or PET-OMat) where that lies near the starting structure, and from the starting structure too where the guess goes far. A few collinear magnetic orders are tried wherever a moment survives, and the relaxation keeps the starting symmetry unless such an order lowers it. All this is at 0 K, for perfectly ordered crystals, without zero-point energy, spin–orbit coupling or a Hubbard U. D4 adds an attraction between pairs of atoms, whose strength goes by their elements, their numbers of neighbours and their estimated charges, and a term for triples. For many elements the pairs' strength can change abruptly with the number of neighbours, which put steps of up to 40 meV per atom in the energies of their measured crystals as we scaled the cells. Such steps turned up with Be, Na, Mg, K, Ca, Cr, Mn, Fe, Co, Ni, Rb, Sr, Tc, Ru, Pd, In, Sn, Cs, Ba, Eu, Re, Os, Tl and Pb, though seldom with some of them. Smaller ones, of up to about 7 meV per atom, also turned up with some of the other elements, most often Mo and W.", "caveats": ["Spin–orbit coupling, which is left out, may narrow or close this gap. In our tests on 266 insulators with bismuth, pooled over methods from PBE and r²SCAN to hybrids and G₀W₀, it took 0.45 eV off the gap in the median, and up to 1.7."]}, "notes": ["The dispersion term of r²SCAN+D4 can change abruptly with an atom's number of neighbours. As we scaled measured crystals' cells, this put steps of up to 29 meV per atom in the energies of some with Mg. We didn't check this crystal or its elements' references for such a step. One could make its cell and energy wrong."], "structure": {"cell": {"a": 4.646, "c": 7.373}, "sites": [["Mg", "1a", 0, 0, 0], ["Mg", "2d", "1/3", "2/3", 0.3711], ["Bi", "2d", "1/3", "2/3", 0.7768]], "relaxed_in": "r²SCAN+D4", "starting_structure": "a calculated one from the Materials Project", "before_relaxation": {"space_group": "P-3m1", "cell": {"a": 4.676, "c": 7.407}, "sites": [["Mg", "1a", 0, 0, 0], ["Mg", "2d", "1/3", "2/3", 0.37], ["Bi", "2d", "1/3", "2/3", 0.777]]}}, "values": {"volume_Å3_per_atom": 27.57, "density_g_per_cm3": 5.91, "formation_energy_eV_per_atom": -0.332, "band_gap_eV": 0.27, "least_direct_gap_eV": 0.47, "magnetic_order": "none"}, "notes_on_the_results": {"notes": ["Relaxed Mg₃Bi₂: space group P-3m1, 5 atoms in the primitive cell, 27.57 Å³ per atom, 5.91 g/cm³", "Neighbours: Mg1 has 6 Bi at 3.15 Å [octahedron, angles 85 to 95°]. Mg2 has 4 Bi (3 at 2.90 and 1 at 2.99 Å) and 3 Mg at 3.29 Å. Bi has 7 Mg (3 at 2.90, 1 at 2.99 and 3 at 3.15 Å).", "Formation energy: −0.332 eV per atom, from hcp Mg (space group P6_3/mmc) and rhombohedral Bi (space group R-3m).", "Magnetism: no moments survive from a start with parallel spins.", "Band gap (r²SCAN+D4): 0.27 eV, indirect, from Γ to a point near k = (0.42, 0, 0.33). The least direct gap is 0.47 eV, at Γ. Spin–orbit coupling, which is left out, may narrow or close this gap. In our tests on 266 insulators with bismuth, pooled over methods from PBE and r²SCAN to hybrids and G₀W₀, it took 0.45 eV off the gap in the median, and up to 1.7. Here k is in the reciprocal axes of the conventional cell."]}, "run_times": {"this_calculation": ["r²SCAN+D4 single point, 4 runs (5 atoms): from 3 s (108 k-points, light settings) to 4 s (108 k-points, spin-polarised, light settings) on 4 vCPUs (AMD EPYC), summing to 15 s.", "r²SCAN+D4 relaxation (5 atoms, 196 k-points, 6 steps): 6 s on 4 vCPUs (AMD EPYC).", "r²SCAN+D4 single point with band energies, 4 runs (5 atoms, 240 k-points): from 4 s (bands at 4 k-points) to 7 s (bands at 118 k-points) on 4 vCPUs (AMD EPYC), summing to 21 s.", "Together these used 2.8 vCPU-minutes."]}}